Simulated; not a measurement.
{"formula": "Pd2AuSn2", "space_group": "P-3m1", "property": "Mössbauer parameters", "of": {"nucleus": "197Au"}, "method": {"name": "r²SCAN", "program": "dft", "known_error": "Those of linear gold(I) were 11 to 38% too small, and those of square-planar gold(III) up to 1.9 mm/s off, most of all where the measured one is near zero."}, "notes": ["Spin–orbit coupling is left out, which can move the gradients at and beside Au and Sn. In our tests it moved some heavy elements' by next to nothing, and Bi's in Bi₂Se₃ by over half."], "structure": {"cell": {"a": 4.56, "c": 5.489}, "sites": [["Pd", "2d", "1/3", "2/3", 0.1808], ["Au", "1a", 0, 0, 0], ["Sn", "2d", "1/3", "2/3", 0.6763]], "relaxed_in": "r²SCAN", "starting_structure": "a calculated one from the Alexandria database"}, "values": {"sites": {"Au": {"isomer_shift_mm_per_s": null, "quadrupole_splitting_mm_per_s": 2.18, "Vzz_1e21_V_per_m2": 20.5, "asymmetry": 0, "Vzz_axis": "along c"}}}, "ground_state": {"method": "r²SCAN", "program": "dft", "energy_above_hull_meV_per_atom": 35, "magnetic_order": "none"}, "notes_on_the_results": {"notes": ["The parameters are for atoms at rest. Velocities are for the γ ray of 77.3 keV. The splitting has the sign of eQVzz, for the ground level's tabulated quadrupole moment Q of +547 mb (Stone, IAEA, INDC(NDS)-0833, 2021).", "At Au the isomer shift comes out as +0.68 mm/s.", "By Löwdin's projections in the DFT code, Au's d orbitals hold 9.73 electrons, and dxy + dx²−y² − (dxz + dyz)/2 − dz² is −0.04, with z along the axis of Vzz. These counts move charge from anions to cations, so they compare only between sites with like neighbours, and to about 0.03 electron. A positive imbalance makes Vzz more positive, but uneven p orbitals, which aren't counted, often outweigh it.", "The isomer shift is against a source in Pt, from the density at the nucleus by a straight line that is fitted to the measured shifts of 12 sites. It misses those by nearly a fifth of their range, so the shift isn't given as a value.", "The remaining notes are on the crystal's structure and ground state.", "The crystal's relaxation began in space group P-1 with 10 atoms in the primitive cell, and ended within 0.03 Å of the higher symmetry of space group P-3m1."]}, "run_times": {"this_property": ["r²SCAN single point with electric field gradients (5 atoms, 3,888 k-points): 2.0 min on 4 vCPUs (Intel Xeon).", "r²SCAN single point with electric field gradients on a coarser k-mesh as a check (5 atoms, 2,304 k-points): 74 s on 4 vCPUs (Intel Xeon).", "r²SCAN single point (5 atoms, 972 k-points): 27 s on 4 vCPUs (Intel Xeon).", "Together these used 15 vCPU-minutes."]}}